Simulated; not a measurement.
{"formula": "Al8SbAs7", "space_group": "F-43m", "property": "barrier to an ion's migration", "of": {"ion": "Al", "charge": 3, "mechanism": "interstitial", "path": "the easiest"}, "method": {"name": "r²SCAN in a supercell, on paths from nudged elastic bands in the learned potential PET-MAD", "program": "The DFT code, with UPET 0.3.1 and ASE 3.30 for the paths", "known_error": "For insulators' own interstitials we have compared only four barriers with measurements, and plain r²SCAN was 0.2 to 0.4 eV too low for F in three fluorites, and 0.06 for Ag in AgBr; the highest of those barriers is about 1.0 eV."}, "notes": ["The barrier is the least energy, above the lowest form of one isolated interstitial, at which the hops that were found join into an endless path. The energy to make the interstitial, its binding to other defects, and zero-point motion are left out.", "The supercell has 64 atoms and repeats every 11.5 Å, with the crystal's lattice held. The interstitial is made by adding Al³⁺, against a uniform background charge, so no polaron goes with it. A real interstitial may take a lower charge than that.", "The potential's own values, the hops' lengths and the size corrections come from structures that the learned potential PET-MAD relaxed and DFT didn't. The potential was trained on r²SCAN, and has no notion of charge.", "Each energy has its own size correction, for the strain between the defect and its periodic copies, which the potential finds in a cell of 256 atoms.", "The limiting hop is that of DFT's path, and needn't be the one that sets the potential's own barrier.", "Fixed settings of the search for hops, unless a run says otherwise: BFGS relaxes the defect's forms to 0.015 eV/Å or for 150 steps, whichever comes first. A band starts with 5 to 9 images between its ends, and has springs of 1 eV/Å² and the improved tangent. FIRE moves it to 0.3 eV/Å or for 25 steps, and then, with its top image climbing and looser limits for the others, to 0.04 eV/Å or for 80 steps. A band that passes a resting place is split there. A top image that hasn't settled is then moved on its own, by BFGS. A hop is given up if its ends relax to other places, if over 0.12 eV/Å is left on its top image, or if an atom jumps over 2.2 Å between images. In a larger cell BFGS relaxes each form and saddle to 0.01 eV/Å or for 110 steps, with a saddle kept from moving along its band. Any band still running 120 minutes into the search is stopped, and so is any relaxation at 180 minutes.", "Fixed settings of DFT's correction of a hop: it takes up to 10 quasi-Newton steps, which start from the potential's force constants and move no atom over 0.2 Å. They end once the next is predicted to change the energy by under 0.02 eV, or 0.06 after the last that is allowed, and that change is added. A saddle whose first forces reach 0.15 eV/Å (rms) is also tested by a step off it, if any step is left.", "The values leave out spin–orbit coupling.", "The remaining notes are on the crystal's structure and ground state.", "The gap in r²SCAN is typically 20 to 30% too narrow, by our tests.", "With spin–orbit coupling a gap in r²SCAN is usually too narrow, so it needn't be nearer the real one than the gap without."], "values": {"barrier_eV": 1.2, "path_crosses_the_crystal": "in all three directions", "hops_calculated_in_DFT": [{"between": "form A and form B", "length_Å": 2.44, "direction": "along ⟨111⟩", "saddle_above_the_lowest_form_eV": 1.02}, {"between": "form B and form C", "length_Å": 2.52, "direction": "along ⟨111⟩", "saddle_above_the_lowest_form_eV": 1.2}, {"between": "form B and form B", "atoms_move_by_Å": [2.53, 2.53], "saddle_above_the_lowest_form_eV": 1.51}, {"between": "form A and form D", "length_Å": 2.48, "direction": "along ⟨111⟩", "saddle_above_the_lowest_form_eV": 1.53}], "neighbours_of_the_moving_ion": {"at_the_limiting_saddle": "3 As at 2.41 Å and 3 Al at 2.64 to 2.72 Å", "nearest_other_atom_there": "Sb at 3.67 Å", "nearest_As_there_had_they_not_moved": "2.37 to 2.43 Å"}, "size_correction_in_the_barrier_eV": 0.01, "by_the_learned_potential_alone": {"barrier_eV": 1.11, "energies_along_the_limiting_hop_without_size_correction_eV": [0.14, 0.28, 0.75, 1.12, 0.95, 0.51, 0.29], "limiting_hop_bows_by_Å": 0.0}}, "structure": {"cell": {"a": 11.485}, "sites": [["Al", "16e", 0.13, 0.13, 0.13], ["Al", "16e", 0.6246, 0.6246, 0.6246], ["Sb", "4a", 0, 0, 0], ["As", "4b", 0.5, 0.5, 0.5], ["As", "24g", 0.5004, 0.25, 0.25]], "relaxed_in": "r²SCAN", "starting_structure": "an ordered model of a disordered alloy, made by putting other elements into a structure from the Materials Project or the Crystallography Open Database and relaxing it with the learned potential PET-OMat"}, "ground_state": {"method": "r²SCAN", "program": "dft", "energy_above_hull_meV_per_atom": 20, "magnetic_order": "none"}, "notes_on_the_results": {"notes": ["As the potential relaxes it, without DFT, the interstitial can rest in several forms. Form A is at (0.13, 0.13, 0.87), with 3 As at 2.49 Å and 1 Sb at 2.63 Å. Form B, which is 0.23 eV higher, is at (0.00, 0.00, 0.24), with 4 Al at 2.66 Å, 5 As at 2.86 to 3.00 Å and 1 Sb at 2.86 Å. Form C, which is 0.29 eV higher, is at (0.13, 0.13, 0.37), with 4 As at 2.50 Å and 6 Al at 2.94 to 2.99 Å. Form D, which is 0.52 eV higher, is at (0.25, 0.25, 0.75), with 4 Al at 2.64 Å and 6 As at 2.88 to 2.92 Å.", "On the potential's interstitial and saddle, r²SCAN found forces of 0.19 eV/Å (rms). Relaxing them in r²SCAN moved atoms by up to 0.20 Å. That took 1 step for the interstitial and 1 step for the saddle.", "In the supercell the potential has 1.07 eV for the saddle that limits its own easiest path, and on the same structures, with no atom moved, a second potential, PET-OMat, has 0.49 eV.", "The search follows a limited number of forms and hops, and can miss a lower path. Of 6 candidate hops, all were followed to a saddle."]}, "run_times": {"this_property": ["The learned potential PET-MAD, relaxations and nudged elastic bands for an interstitial's hops (65 atoms, at least 6 paths, minima and saddles relaxed again with 257 atoms): 2.1 min on 16 vCPUs (AMD EPYC).", "The learned potential PET-MAD, finite-difference Hessian to precondition DFT's steps, 5 runs (65 atoms): 37 to 61 s each on 4 vCPUs, summing to 3.8 min.", "r²SCAN single point, 19 runs (65 atoms, 1 k-point, charged cell): 13 to 31 s each on 4 vCPUs (AMD EPYC), summing to 6.3 min.", "Together these used 74 vCPU-minutes."]}}